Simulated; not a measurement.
{"formula": "Ca2LaMn3O9", "space_group": "Pnma", "property": "Bader charges", "method": {"name": "r²SCAN+U (U = 1.7 eV on Mn), with Bader's analysis of the density", "program": "our DFT code", "known_error": "In our tests on over 100 crystals, our DFT code's and VASP's mean charges of an element differed by 0.01 e in the median, and by about 0.3 e at most, in perchlorates, where our DFT code's match a calculation with all the electrons."}, "notes": ["A Bader charge is not an oxidation state: in a salt it's usually smaller, and in an alloy it also counts how the atoms share the space.", "Our own script averages the atoms' charges, and gives any maximum of the density on a bond between two like atoms of a non-metal or metalloid to those atoms.", "Electrons between the atoms, as in an electride, count as an atom's unless the density has a maximum there.", "The remaining notes are on the crystal's structure and ground state.", "r²SCAN+U can choose the wrong magnetic order, or give one to a crystal that really has none."], "caution": "The crystal's structure or ground state is in some doubt; see the notes after the results.", "values": {"mean_charges_e": {"Ca": 1.61, "La": 2.16, "Mn": 1.94, "O": -1.24}, "mean_basin_volumes_Å3": {"Ca": 11.3, "La": 16.5, "Mn": 6.8, "O": 11.7}}, "structure": {"cell": {"a": 16.156, "b": 7.574, "c": 5.371}, "sites": [["Ca", "4c", 0.0132, 0.25, 0.4898], ["Ca", "4c", 0.1777, 0.25, -0.0015], ["La", "4c", 0.3393, 0.25, 0.4912], ["Mn", "4a", 0, 0, 0], ["Mn", "8d", 0.1646, 0.0018, 0.494], ["O", "4c", 0.1649, 0.25, 0.5615], ["O", "4c", 0.3303, 0.25, 0.9407], ["O", "4c", 0.4929, 0.25, 0.5752], ["O", "8d", 0.0719, 0.5365, 0.714], ["O", "8d", 0.095, 0.0389, 0.208], ["O", "8d", 0.2416, 0.5273, 0.7667]], "relaxed_in": "r²SCAN+U (U = 1.7 eV on Mn)", "starting_structure": "a calculated one from the Materials Project"}, "ground_state": {"method": "r²SCAN+U", "program": "our DFT code", "energy_above_hull_meV_per_atom": 2, "magnetic_order": "ferromagnetic"}, "notes_on_the_results": {"notes": ["The remaining notes are on the crystal's structure and ground state.", "The gap depends on the magnetic order: on the k-points of the final runs in r²SCAN+U, an order with opposed spins at +7.1 meV per Mn has a gap of about 0.4 eV, where the given order has none.", "The ground state's Fermi level lies about 0.8 eV above a gap of about 0.6 eV, with 4 electrons between them for every 60 atoms.", "The crystal comes out as a metal with its U, which suits insulators: a U favours moments, and an order of charges or orbitals that would open a gap can be missed."]}, "run_times": {"this_property": ["Our DFT code, r²SCAN+U single point with Bader charges (60 atoms, 140 k-points, spin-polarised): 5.9 min on 16 vCPUs (Intel Xeon)."]}}